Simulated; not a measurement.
{"formula": "SrLaON", "space_group": "Pbcm", "property": "spin–orbit splittings at the band edges", "method": {"name": "r²SCAN with spin–orbit coupling", "program": "dft", "known_error": "In our tests on 11 semiconductors with no atom heavier than tellurium, r²SCAN's split-off energies were typically 5% under the measured ones (in Carrier and Wei, arXiv:cond-mat/0403409), while its gaps are usually too narrow, and its spin splittings have had only one test against measurement (Sakano et al., arXiv:1205.3005)."}, "notes": ["The bands, and so the gap, were made self-consistent with spin–orbit coupling, with no atom moved.", "The crystal has an inversion, which with time reversal keeps every level twofold, so no band's spins are split.", "The remaining notes are on the crystal's structure and ground state.", "The crystal's relaxation began in space group Pca2_1 with 16 atoms in the primitive cell, and ended within 0.03 Å of the higher symmetry of space group Pbcm.", "The gap in r²SCAN is typically 20 to 30% too narrow, by our tests."], "values": {"r²SCAN_gap_without_the_coupling_eV": 1.36, "r²SCAN_gap_with_the_coupling_eV": 1.33, "valence_top_at": "Γ", "conduction_bottom_at": "Γ", "valence_spin_splitting_meV": 0, "valence_spin_splitting_coefficient_α_eV_Å": 0, "conduction_spin_splitting_meV": 0, "conduction_spin_splitting_coefficient_α_eV_Å": 0}, "structure": {"cell": {"a": 8.695, "b": 7.348, "c": 5.251}, "sites": [["Sr", "4d", 0.1231, 0.0837, 0.25], ["La", "4d", 0.3729, 0.5777, 0.25], ["O", "4d", 0.1243, 0.4193, 0.25], ["N", "4d", 0.3827, 0.9103, 0.25]], "relaxed_in": "r²SCAN", "starting_structure": "a calculated one from the Open Quantum Materials Database"}, "ground_state": {"method": "r²SCAN", "program": "dft", "energy_above_hull_meV_per_atom": 74, "magnetic_order": "none"}, "notes_on_the_results": {"notes": ["Without the coupling, neither edge is a threefold level that lies clear of the other bands, so no split-off energy is given."]}, "run_times": {"this_property": ["r²SCAN+SOC single point with band energies (16 atoms, 45 k-points, with a search for the band edges over many further k-points): 19 s on 16 vCPUs (AMD EPYC)."]}}